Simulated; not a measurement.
{"formula": "C12H6N2S3", "space_group": "P-1", "property": "band gap", "method": {"name": "HSE06, without phonons or spin–orbit coupling, but for the values that name the coupling", "program": "dft", "known_error": ""}, "notes": ["HSE06's band edges were sought on its k-mesh, at points where the ground state's bands lie at or near their edges, and where its own levels pointed to a narrower gap. So a place that symmetry doesn't fix is usually taken from those bands, and is only rough.", "Coordinates of k are in the reciprocal axes of the conventional cell."], "structure": {"cell": {"a": 6.693, "b": 9.259, "c": 9.449, "alpha": 102.51, "beta": 97.79, "gamma": 101.04}, "sites": [["C", "2i", 0.0339, 0.1166, 0.2765], ["C", "2i", 0.0448, 0.2389, 0.4], ["C", "2i", 0.1023, 0.7942, 0.5169], ["C", "2i", 0.1202, 0.0079, 0.7324], ["C", "2i", 0.2126, 0.3165, 0.136], ["C", "2i", 0.2366, 0.4403, 0.2631], ["C", "2i", 0.2538, 0.485, 0.9921], ["C", "2i", 0.2596, 0.5143, 0.8524], ["C", "2i", 0.2874, 0.6082, 0.1189], ["C", "2i", 0.298, 0.6616, 0.8395], ["C", "2i", 0.3267, 0.7582, 0.1029], ["C", "2i", 0.331, 0.7837, 0.9652], ["H", "2i", 0.1368, 0.7223, 0.421], ["H", "2i", 0.1623, 0.1153, 0.815], ["H", "2i", 0.2341, 0.4182, 0.7575], ["H", "2i", 0.3036, 0.6848, 0.7323], ["H", "2i", 0.3502, 0.851, 0.2003], ["H", "2i", 0.3572, 0.8986, 0.9515], ["N", "2i", 0.2178, 0.3393, 0.0047], ["N", "2i", 0.2759, 0.5815, 0.2538], ["S", "2i", 0.1993, 0.1281, 0.149], ["S", "2i", 0.2289, 0.4119, 0.4413], ["S", "2i", 0.2483, 0.9753, 0.588]], "relaxed_in": "r²SCAN+rVV10", "starting_structure": "a measured one from the Crystallography Open Database"}, "values": {"band_gap_eV": 2.69, "gap_type": "indirect, but nearly direct", "valence_top_at": "near k = (0.08, 0.22, −0.39)", "conduction_bottom_at": "zone-boundary point k = (0, 0.5, −0.5)", "least_direct_gap_eV": 2.7, "least_direct_gap_at": "near k = (0.08, 0.22, −0.39)", "band_gap_with_spin_orbit_eV": 2.69}, "ground_state": {"method": "r²SCAN+rVV10", "program": "dft", "energy_above_hull_meV_per_atom": 272, "band_gap_eV": 1.98, "magnetic_order": "none"}, "notes_on_the_results": {"notes": ["At their nearest, the two edges' k-points lie 0.20 Å⁻¹ apart.", "Spin–orbit coupling doesn't change the gap in r²SCAN on this structure, and so is taken not to change HSE06's."]}, "run_times": {"this_property": ["HSE06 single point with band energies (46 atoms, 24 k-points, bands at 6 k-points): 26 s on 32 vCPUs (AMD EPYC).", "r²SCAN single point, 2 runs (46 atoms): 9 s (24 k-points) and 16 s (80 k-points) on 16 vCPUs (AMD EPYC).", "r²SCAN single point with band energies, 4 runs (46 atoms, 24 k-points): from 10 s (bands at 45 k-points) to 23 s (bands at 15 k-points) on 16 vCPUs, summing to 59 s.", "r²SCAN+SOC single point with band energies (46 atoms, 24 k-points, with a search for the band edges over many further k-points): 65 s on 16 vCPUs (Intel Xeon).", "Together these used 54 vCPU-minutes.", "Of these, the runs added for a study of the band edges with spin–orbit coupling (methods run: r²SCAN, r²SCAN+SOC) used 40 vCPU-minutes.", "A calculation may also rest on runs that weren't added for it."]}}